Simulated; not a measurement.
{"material": "amorphous Ge₃₃Te₆₇", "nominal_atomic_percent": {"Ge": 33.0, "Te": 67.0}, "how_its_cells_were_made": "A learned potential (a NEP) cooled 6 melts of about 100 atoms (starting temperature 1200 K) at 0.7 to 2.1 K/ps, under 0.3 GPa, and another, PET-MAD, annealed them. VASP, in r²SCAN+rVV10 without spin, then relaxed each glass's atoms and volume at 0 K. The melts were cooled under a load, which was chosen to bring six trial glasses near their measured densities. So fast a quench leaves more disorder than a real glass has, and the composition may really crystallise or unmix.", "cell": "Number 6 of 6. One cell's values scatter about the glass's.", "atoms_in_the_cell": {"Ge": 33, "Te": 67}, "structure": {"method": "A learned potential's quench, last relaxed in r²SCAN+rVV10 by our DFT code.", "cubic_cell_side_angstrom": 15.016, "positions_angstrom": {"Ge": [[2.31, 2.25, 12.66], [6.09, 4.03, 4.31], [12.02, 2.85, 0.64], [14.65, 8.22, 9.28], [4.15, 4.26, 10.59], [6.06, 14.81, 3.38], [7.17, 12.97, 7.13], [11.26, 9.12, 7.59], [9.04, 5.1, 6.34], [12.12, 1.2, 4.39], [7.07, 10.37, 7.51], [6.15, 13.56, 13.02], [9.65, 13.94, 7.34], [8.3, 14.21, 11.8], [2.43, 9.12, 0.23], [10.53, 7.31, 14.05], [14.16, 6.88, 12.43], [11.96, 14.53, 10.31], [1.91, 4.69, 4.72], [14.35, 10.26, 6.14], [3.07, 1.16, 3.91], [14.17, 0.35, 13.61], [4.63, 12.19, 9.74], [1.01, 11.16, 3.23], [1.06, 7.51, 3.22], [4.39, 6.29, 13.73], [13.61, 2.43, 12.44], [8.71, 10.99, 14.75], [4.8, 6.65, 7.3], [10.7, 11.86, 13.32], [7.24, 7.54, 1.33], [7.47, 7.75, 8.03], [13.26, 9.33, 0.19]], "Te": [[8.05, 8.4, 13.94], [9.85, 14.4, 13.88], [0.56, 2.49, 10.76], [4.44, 1.57, 11.33], [12.58, 0.25, 0.76], [5.68, 3.99, 8.02], [10.14, 14.56, 4.47], [7.16, 12.73, 4.46], [10.12, 11.0, 6.12], [14.57, 5.38, 3.86], [6.34, 3.47, 1.62], [6.84, 9.61, 2.84], [14.43, 0.71, 3.14], [11.62, 5.07, 6.87], [9.51, 10.54, 2.17], [11.4, 6.95, 1.44], [2.53, 6.04, 8.63], [5.89, 1.07, 13.89], [11.96, 11.66, 0.7], [5.31, 1.54, 5.25], [3.72, 14.17, 2.39], [12.5, 11.95, 5.05], [1.64, 0.49, 14.49], [2.96, 10.4, 8.88], [13.96, 4.09, 14.44], [12.77, 1.84, 6.9], [3.76, 12.97, 12.03], [12.77, 14.17, 7.73], [10.45, 5.15, 12.54], [4.9, 6.29, 1.31], [3.29, 10.09, 2.52], [4.57, 9.87, 6.7], [7.71, 1.44, 10.59], [8.89, 5.57, 1.82], [8.08, 5.08, 8.83], [6.2, 5.32, 12.07], [6.84, 10.82, 10.16], [13.65, 13.36, 12.0], [1.02, 8.68, 11.41], [0.42, 12.83, 1.3], [4.92, 14.07, 7.96], [13.23, 10.45, 8.84], [7.62, 0.89, 1.57], [9.79, 3.13, 14.23], [2.55, 3.3, 2.58], [6.08, 7.95, 10.7], [11.38, 3.42, 3.11], [9.8, 12.86, 10.09], [11.62, 2.08, 10.72], [9.74, 8.31, 9.48], [1.11, 0.9, 5.62], [12.14, 8.85, 12.65], [0.51, 10.85, 14.32], [8.12, 7.26, 5.35], [1.14, 12.24, 5.56], [12.3, 7.47, 5.78], [3.63, 6.68, 4.81], [8.42, 2.94, 5.09], [13.38, 6.11, 9.94], [1.93, 3.39, 7.01], [2.26, 4.95, 12.87], [6.3, 12.02, 0.12], [1.03, 7.97, 7.06], [1.04, 6.96, 0.61], [4.27, 8.9, 13.31], [14.11, 9.39, 3.25], [9.41, 1.46, 8.42]]}}, "density": {"method": "The volume that VASP's r²SCAN+rVV10 gave after the learned potential's quench.", "known_error": "It was about 4% under the measured density in 32 chalcogenide glasses and films.", "g_per_cm3": 5.37}, "thermal_conductivity": {"method": "Calculated by the harmonic theory of Allen and Feldman, in r²SCAN+rVV10 without spin, by our plane-wave PAW DFT code. That relaxed the cell's atoms again at its volume, to 0.003 eV/Å, and found its force constants by perturbation theory, at 300 eV and Γ. They were interpolated to 4×4×4 wavevectors. The long-ranged forces of the Born charges are left out in this cell, where the filled and empty levels at that k-point, which may be a defect's, lie within 0.5 eV, and the levels there are smeared by 0.05 eV. A mode's diffusivity sums its couplings to the others by the heat flux, and we gave that sum's delta function a Gaussian's standard deviation of 0.28 meV, which is four spacings of the lower half of the modes. The modes have Bose–Einstein statistics, and the structure is frozen at every temperature. Anharmonicity, the long free paths of sound waves, any electrons' heat and a film's interfaces are left out.", "known_error": "It usually reads low, and it failed its check on changes. For about 35 chalcogenide glasses and films at room temperature, it gave a median of about 0.75 of the measured value, and 0.6 to 1.15 for eight in ten. Most bulk selenides read about 0.7, as did Ge₂Sb₂Te₅, the best-measured film, while one laboratory's films and two Te-rich glasses mostly read high. It followed the changes among bulk Ge–Ga–Se glasses, but among like tellurides it did worse than assuming none. Other temperatures are unchecked, and many such glasses soften or crystallise below 600 K.", "at_300_k_w_per_m_k": 0.136, "along_x_y_and_z_at_300_k_w_per_m_k": [0.141, 0.134, 0.132], "by_temperature_w_per_m_k": {"100 K": 0.128, "150 K": 0.133, "200 K": 0.134, "250 K": 0.135, "300 K": 0.136, "400 K": 0.136, "500 K": 0.137, "600 K": 0.137}}, "notes_on_the_results": {"remarks": ["1 of the 6 melts showed Bragg peaks at first, and ended amorphous only when cooled again, faster."]}, "run_times": ["r²SCAN+rVV10 relaxation, perturbation theory and Allen–Feldman sums in our DFT code (100 atoms): 2,791 s on 16 vCPUs (AMD EPYC)."]}